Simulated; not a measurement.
{"formula": "Al8SbAs7", "space_group": "F-43m", "property": "a dopant's or impurity's charge states, levels and formation energy", "of": {"defect": "Cd on Al's site", "site": ["Al", "16e", 0.13, 0.13, 0.13]}, "series": ["Guests on Al's site in Al8SbAs7 (F-43m)", "Cd on Al's site in different crystals"], "results": {"r²SCAN": {"method": {"name": "r²SCAN supercell at one k-point, searched from several starting structures in PBEsol, corrected for its size, and set against HSE06's band edges, with the energies of the states that are stable or nearly so from a larger supercell of 128 atoms at four k-points", "program": "VASP 6.6.1 for the supercells and the alignment of the band edges, and our DFT code for the host's permittivities, gap in HSE06 and competing phases, with our own scripts for the search, the relaxations and the size correction", "known_error": "As it's run here, 23 levels of single acceptors were 0.20 eV from measured ones on average, or 48% of their mean depth, and mostly too deep. It gave no value for 1 more, which may be the harder ones. The tests of the method as it's run here weren't blind: the calculation, and our rules for which values count, were refined after results on those cases had been seen, though nothing was fitted to them. With earlier builds and no larger supercell, a blind test missed our pass mark on 15 acceptors, whose depths were 0.20 eV from measured ones on average (75% of the mean depth), and mostly too large. Localised holes have come out as much as 0.8 eV too deep, which for Zn in Ga₂O₃ was 108% of the measured depth. Formation energies were checked only for 8 interstitial 3d metals in Si, and were 0.43 eV (16%) from measured ones on average, and mostly too low.", "formation_energies": "They are VASP's, all shifted by under 0.01 eV, which is our DFT code's difference from it on single points at a charge of −1, each with its own elements. That is because VASP's PAW files here are lighter."}, "values": {"host_band_gap_in_HSE06_eV": 1.65, "stable_charges": [0, -1], "further_charges_may_be_stable": true, "transition_levels": [{"charges": "0/-1", "rests_on": "the carrier's orbital in the distorted cell without it, which avoids self-interaction", "above_valence_band_eV": 0.58, "below_conduction_band_eV": 1.07}], "formation_energy_with_fermi_level_at_valence_band_top_eV": {"0": 1.31, "-1": 1.9}, "formation_energy_with_fermi_level_in_mid_gap_eV": 1.07, "growth_for_these_energies": {"favours_the_defect": "most", "chemical_potentials_from_elements_at_0_K_eV": {"Cd": 0.0, "Al": -0.33}, "in_equilibrium_with": ["the phases into which the crystal would decompose, in its place", "solid CdSb from the Materials Project", "solid AlSb from the Materials Project"]}, "unpaired_electrons": {"0": 1, "-1": 0}}, "bader_charges": {"method": "Bader's partition of r²SCAN's density in our DFT code, on VASP's structures and spins, in units of e. They are usually much smaller than formal charges.", "by_the_cell's_charge": {"−1": {"guest": 0.46, "atom_that_it_replaces": 2.07, "nearest_neighbours": [{"element": "Sb", "count": 1, "mean_charge": -1.71, "in_the_perfect_crystal": -1.97}, {"element": "As", "count": 3, "mean_charge": -1.86, "in_the_perfect_crystal": -2.09}]}}}, "second_code": {"method": "Our DFT code repeated the stable states in r²SCAN as single points on VASP's structures and spins, with its own PAW files and its own energies of the elements. It then searched each for a lower electronic state, with the spin free and the atoms held. The structures, the band edges, any change in a larger supercell and any hydrogen-like estimate are taken from the first calculation, so those aren't checked. For a localised carrier only the closed shell at its structure was repeated, since its energy is taken from that.", "levels_above_valence_band": {"(0/−1)": {"VASP_eV": 0.58, "dft_eV": 0.57, "difference_as_percent_of_the_gap": -0.7}}, "formation_energy_from_the_elements_in_mid_gap": {"VASP_eV": 1.39, "dft_eV": 1.4, "difference_as_percent": 0.3}, "search_by_charge": {"−1": "It found no state more than 0.05 eV lower."}}}, "HSE06": {"method": {"name": "HSE06 supercell at one k-point, with the atoms relaxed from where r²SCAN left them after a search in PBEsol, and corrected for its size, with r²SCAN's changes of energy in a larger supercell of 128 atoms at four k-points", "program": "Our DFT code, after the semilocal runs in VASP 6.6.1, with our own scripts for the search, the relaxations and the size correction", "known_error": "As it's run here, 22 levels of single acceptors were 0.12 eV from measured ones on average, or 29% of their mean depth. It gave no value for 2 more, which may be the harder ones. The tests of the method as it's run here weren't blind: the calculation, and our rules for which values count, were refined after results on those cases had been seen, though nothing was fitted to them. It usually binds a localised hole less deeply than the study in r²SCAN does."}, "values": {"host_band_gap_eV": 1.66, "stable_charges": [0, -1], "further_charges_may_be_stable": true, "transition_levels": [{"charges": "0/-1", "above_valence_band_eV": 0.74, "below_conduction_band_eV": 0.92}]}}, "DD-RSH-CAM": {"method": {"name": "DD-RSH-CAM supercell at one k-point, with the atoms relaxed from where r²SCAN left them after a search in PBEsol, and corrected for its size, with r²SCAN's changes of energy in a larger supercell of 128 atoms at four k-points", "program": "Our DFT code, after the semilocal runs in VASP 6.6.1, with our own scripts for the search, the relaxations and the size correction", "known_error": "As it's run here, 20 levels of single acceptors were 0.53 eV from measured ones on average, or 122% of their mean depth, and mostly too deep. We count that as a miss. It gave no value for 4 more, which may be the harder ones. The tests of the method as it's run here weren't blind: the calculation, and our rules for which values count, were refined after results on those cases had been seen, though nothing was fitted to them. Localised holes have come out over 1 eV too deep, which for Li in MgO is over 150% of the measured depth."}, "values": {"host_band_gap_eV": 1.78, "stable_charges": [0, -1], "further_charges_may_be_stable": true, "transition_levels": [{"charges": "0/-1", "above_valence_band_eV": 0.83, "below_conduction_band_eV": 0.95}]}}}, "formation_energy_from_the_elements_in_mid_gap": {"about": "The guest comes from its element at 0 K, and any atom that it replaces returns to its own, so no compound limits their chemical potentials. The Fermi level is in the middle of HSE06's gap, and each method has its own lowest charge there. The elements have r²SCAN's structures and magnetic orders in each method, but for weak moments and moves worth under 0.05 eV, and any change that r²SCAN found in a larger supercell is added in each. Unless it's noted otherwise, the r²SCAN and rev-vdW-DF2 values are VASP's, shifted by our DFT code's difference from it on single points in r²SCAN. The HSE06 value comes from the same code and supercells as its levels, with no dispersion forces. The rev-vdW-DF2 value comes from single points in VASP on r²SCAN's structures and spins, at each charge within 0.5 eV of the lowest in r²SCAN. HSE06's and rev-vdW-DF2's formation energies haven't been checked against measurements.", "r²SCAN": {"program": "VASP, shifted towards our DFT code", "charge": -1, "energy_eV": 1.4}, "HSE06": {"program": "our DFT code", "charge": -1, "energy_eV": 1.41, "by_charge_with_fermi_level_at_valence_band_top_eV": {"0": 1.5, "−1": 2.24}}, "rev-vdW-DF2": {"program": "VASP, shifted towards our DFT code", "charge": -1, "energy_eV": 1.45}, "agreement": {"on_the_sign": "they agree", "spread_eV": 0.05, "spread_as_percent_of_the_mean_size": 4}}, "explaining_quantities": {"about": "These are for the first supercell, and the charges that came out stable, except those whose energy is only an estimate. Each functional relaxes from the last one's structure, and stops once it's predicted to gain under 8 meV more (16 in r²SCAN, after its first step), so distances may be a few hundredths of an Å off its own minimum, or still the last one's. One k-point can split bonds that should be equal, by as much as 6% for a soft centre in a narrow gap, and so a splitting of that size doesn't show a real distortion. A guest's move off its site may be false too. Orbitals are Kohn–Sham ones at the supercell's one k-point, which misses the band edges, and count from that functional's own valence-band top with no correction for the cell's charge, so they aren't transition levels. The nearest atoms needn't all be bonded.", "host_band_edges_on_r²SCAN's_structure_with_the_mean_potentials_aligned": {"r²SCAN": {"valence_band_top_eV": 0.0, "conduction_band_bottom_eV": 1.37}, "HSE06": {"valence_band_top_eV": -0.25, "conduction_band_bottom_eV": 1.4}}, "host_static_permittivity_in_r²SCAN_principal_values": [10.5, 10.5, 10.5], "r²SCAN": {"moments_and_shares": "within VASP's atomic spheres", "nearest_atoms_of_the_replaced_atom_Å": {"As": [2.46, 2.46, 2.46], "Sb": [2.59]}, "by_charge": {"0": {"nearest_atoms_Å": {"As": [2.52, 2.53, 2.54], "Sb": [2.99]}, "guest_off_its_site_Å": 0.32, "largest_move_of_a_host_atom_Å": 0.16, "percent_of_the_trapped_carrier_on_the_guest": 9}, "-1": {"no_atom_moved_in_this_functional": true, "nearest_atoms_Å": {"As": [2.57, 2.58, 2.58], "Sb": [2.7]}, "guest_off_its_site_Å": 0.08, "largest_move_of_a_host_atom_Å": 0.15, "the_cell's_moment_μB": 0, "highest_filled_orbital": {"eV": 0.26, "percent_on_the_guest": 10}, "lowest_empty_orbital": {"eV": 1.87, "percent_on_the_guest": 1}}}}, "HSE06": {"moments_and_shares": "Hirshfeld's and Voronoi's, in our DFT code", "nearest_atoms_of_the_replaced_atom_Å": {"As": [2.46, 2.46, 2.46], "Sb": [2.58]}, "by_charge": {"0": {"nearest_atoms_Å": {"As": [2.57, 2.59, 2.59], "Sb": [2.82]}, "guest_off_its_site_Å": 0.14, "largest_move_of_a_host_atom_Å": 0.18, "the_cell's_moment_μB": 1, "moment_on_the_guest_μB": 0.09, "highest_filled_orbital": {"eV": 0.0, "percent_on_the_guest": 5}, "lowest_empty_orbital": {"eV": 0.64, "percent_on_the_guest": 10}}, "-1": {"nearest_atoms_Å": {"As": [2.59, 2.6, 2.6], "Sb": [2.72]}, "guest_off_its_site_Å": 0.08, "largest_move_of_a_host_atom_Å": 0.17, "the_cell's_moment_μB": 0, "highest_filled_orbital": {"eV": 0.24, "percent_on_the_guest": 9}, "lowest_empty_orbital": {"eV": 2.16, "percent_on_the_guest": 1}}}}, "DD-RSH-CAM": {"moments_and_shares": "Hirshfeld's and Voronoi's, in our DFT code", "nearest_atoms_of_the_replaced_atom_Å": {"As": [2.46, 2.46, 2.46], "Sb": [2.58]}, "by_charge": {"0": {"nearest_atoms_Å": {"As": [2.58, 2.6, 2.6], "Sb": [2.83]}, "guest_off_its_site_Å": 0.14, "largest_move_of_a_host_atom_Å": 0.18, "the_cell's_moment_μB": 1, "moment_on_the_guest_μB": 0.09, "highest_filled_orbital": {"eV": -0.01, "percent_on_the_guest": 5}, "lowest_empty_orbital": {"eV": 0.82, "percent_on_the_guest": 9}}, "-1": {"nearest_atoms_Å": {"As": [2.6, 2.61, 2.61], "Sb": [2.73]}, "guest_off_its_site_Å": 0.09, "largest_move_of_a_host_atom_Å": 0.18, "the_cell's_moment_μB": 0, "highest_filled_orbital": {"eV": 0.25, "percent_on_the_guest": 9}, "lowest_empty_orbital": {"eV": 2.28, "percent_on_the_guest": 1}}}}}, "structure": {"host": {"relaxed_in": "r²SCAN", "relaxed_by": "our DFT code", "cell": {"a": 11.485}, "sites": [["Al", "16e", 0.13, 0.13, 0.13], ["Al", "16e", 0.6246, 0.6246, 0.6246], ["Sb", "4a", 0, 0, 0], ["As", "4b", 0.5, 0.5, 0.5], ["As", "24g", 0.5005, 0.25, 0.25]], "starting_structure": "an ordered model of a disordered alloy, made by putting other elements into a structure from the Materials Project or the Crystallography Open Database and relaxing it with the learned potential PET-OMat"}, "defect_in_r²SCAN": {"supercell_vectors_Å": [[0.0, 11.485, 0.0], [-11.485, 0.0, 0.0], [0.0, 0.0, 11.485]], "the_16_nearest_atoms_from_the_guest_by_charge_Å": {"0": [["As", 1.26, 1.26, -1.78], ["As", -1.8, 1.24, 1.28], ["As", 1.24, -1.81, 1.28], ["Sb", -1.74, -1.74, -1.69], ["Al", 2.56, 2.56, -0.19], ["Al", -0.23, 2.56, 2.6], ["Al", 2.56, -0.23, 2.6], ["Al", -0.25, 2.64, -3.11], ["Al", 2.64, -0.25, -3.11], ["Al", -3.14, 2.64, -0.21], ["Al", 2.64, -3.15, -0.21], ["Al", -3.14, -0.25, 2.67], ["Al", -0.25, -3.15, 2.67], ["As", 1.17, 4.04, 1.21], ["As", 4.04, 1.17, 1.21], ["As", 1.17, 1.17, 4.08]], "-1": [["As", 1.4, 1.41, -1.63], ["As", 1.39, -1.64, 1.42], ["As", -1.64, 1.39, 1.42], ["Sb", -1.56, -1.56, -1.54], ["Al", 2.7, 2.7, -0.05], ["Al", 2.71, -0.09, 2.73], ["Al", -0.09, 2.71, 2.73], ["Al", -0.1, 2.78, -2.97], ["Al", 2.78, -0.1, -2.97], ["Al", 2.77, -3.0, -0.07], ["Al", -3.0, 2.77, -0.07], ["Al", -0.1, -2.99, 2.79], ["Al", -3.0, -0.1, 2.8], ["Al", -0.08, -3.04, -3.02], ["Al", -3.04, -0.07, -3.02], ["Al", -3.04, -3.04, -0.05]]}}}, "notes": {"on all the methods": ["Charges from +1 to −1 were calculated, in a supercell of 64 atoms whose images lie 11.5 Å apart. There, at one mean-value k-point, away from Γ, VASP relaxed 32 defect structures with PBEsol, and then, with r²SCAN, the best at each charge that the defect held. A relaxation stops, often at its first step in the second functional, once it is predicted to gain under 4 meV more in the first or 8 meV in the second (16 after its first step), and that gain is counted. One that runs out of steps may have up to 50 meV left. The size correction (after Kumagai and Oba) uses a static permittivity of 10.5. Of the structures in PBEsol, 12 began from random distortions on the reported site, at charges of +1, 0 and −1. Where PBEsol left other forms near the best there, the lowest few were relaxed in r²SCAN too. That stage found no clearly lower state that is counted. Each of two sites of Al had its own search through the charges. The numbers here are for the site Al1, on which the defect costs least in r²SCAN, to within 0.05 eV, at a charge of 0.", "The levels on the other site are only for information, and are from r²SCAN's energies in the first supercell, counted from HSE06's valence-band top. On Al2 it costs 0.31 eV less in mid-gap, and has (0/−1) shallow, about 0.078 eV from the valence-band top by a hydrogen-like model.", "Only the nearest neighbours are listed, so longer bonds may be left out.", "An element's sites are numbered in the order in which the structure lists them.", "Every value leaves out spin–orbit coupling, which in r²SCAN narrows the host's gap by 0.13 eV (9%).", "The host was relaxed with its symmetry kept. On a coarser k-mesh that both codes took, VASP's gap with the supercell's PAW files differs from our DFT code's in HSE06 by +0.020 eV (+1.2%), and in DD-RSH-CAM by +0.085 eV (+4.8%). The conduction-band bottom is set by our DFT code's gap, so depths below it from VASP's cells would change by as much against VASP's own.", "DD-RSH-CAM's share of exact exchange comes from the electronic permittivity in r²SCAN, and wasn't made self-consistent. Fitted to the screening in the random-phase approximation on r²SCAN's bands, its inverse range is 1.18 Å⁻¹.", "The search can still miss a lower structure. In 91 settled defects of a random sample, twelve further random starting structures at each charge that they held lowered the least energy at some Fermi level by over 0.1 eV in 11, in r²SCAN's first supercell. The median of those falls was 0.4 eV (17% of the gap), and the largest 1.9 eV. Counting unstable charges too, 27 of 424 states fell by over 0.1 eV. This record's values include no such further random structures.", "To scale any error here, 0.1 eV is 6% of this crystal's gap in HSE06. The tests and other runs of ours that the methods' notes cite mostly used earlier builds of the programs."], "on r²SCAN": ["Aligned by the mean electrostatic potential, HSE06's valence-band top lies 0.25 eV below r²SCAN's, and its conduction-band bottom 0.03 eV above r²SCAN's, whose gap is 1.37 eV with the supercell's settings. Unless it is said below, a deep level stays put while those edges move, so its depth changes by that edge's shift.", "With r²SCAN, VASP also relaxed the states that are stable or nearly so in a larger supercell, of 128 atoms whose images lie 16.2 Å apart, and corrected them likewise. That changed their energies by +0.26 eV at +1, +0.16 eV at 0, −0.19 eV at 0 with the hole trapped and +0.03 eV at −1. In that cell they and the perfect crystal were last relaxed with four k-points in place of one, which by itself changed their energies by up to 0.01 eV, except that a state with a trapped or a widely spread carrier kept one, and takes that change from a state without it. The results include those changes, while the structures and the relaxation that follows a capture are the first cell's. Any other charge takes the change of the nearest one that was repeated without a trapped carrier. Counting from the valence-band top, the first cell alone gave (0/−1) at 0.41 eV. A still larger cell might move (0/−1) by up to as much again, either way.", "At the level (0/−1) the hole is localised on a single Sb (one with 3 Al and 1 Cd neighbours), though it is at the point of spreading. Its energy is taken from the orbital that it empties, in the distorted cell with that orbital filled, since r²SCAN would spread it out, and moves with the valence-band top from r²SCAN to HSE06. It isn't known whether the defect can turn positive, since no starting structure put a second hole into the first one's distortion.", "At a charge of −1, it has 3 As at 2.58 Å and 1 Sb at 2.70 Å, where Al had 3 As at 2.46 Å and 1 Sb at 2.59 Å. At a charge of 0 the defect has the localised hole. 41% of its orbital is on one Sb, with 9% on one Cd and 20% in all on three As nearby. The Sb's 3 bonds to Al, of 2.56 Å, lengthen by 0.13 Å, and its bond to Cd, of 2.70 Å, lengthens by 0.29 Å.", "These energies put the crystal 20 meV per atom above its competing phases of other formulas, which is within the functional's error, so it is taken as level with them, which narrows the chemical potentials' range or fixes them.", "The following capture's numbers are only for information, and aren't settled, since the carrier is loosely trapped, and in an earlier test in GaN such a one's emission came out 0.8 eV too low, or 23% of its gap. At a charge of 0 the defect can capture an electron from the conduction-band bottom, which frees 1.07 eV. The atoms then move, by 3.0 amu^½ Å in mass-weighted distance, and give 0.68 eV to phonons, so the emission peaks at 0.39 eV. Of that relaxation, 0.04 eV is the correction for the cell's size, mostly for the ions' polarisation beyond it. The motion and its forces are only those within the cell. By the forces that set off that motion, the phonons' mean energy is 34 meV, and so the Huang–Rhys factor is 20. That makes the band 0.36 eV wide at half its height in the cold, and 0.47 eV at 300 K. The two states' parabolas cross 0.06 eV up, which is the classical barrier to capture without light. Any error in HSE06's gap passes into these energies.", "In GaN, two holes that spread as far over their neighbours as this one still came out about 0.2 eV too deep, or 6% of its gap, in the larger supercell.", "The chemical potentials rest on energies at 0 K in r²SCAN, by our DFT code, of the elements, the host and any competing phases, each relaxed within its symmetry and searched for lower magnetic states in small cells. Those phases were picked from lists of known and predicted crystals by earlier calculations and learned potentials' estimates, so one may have been missed. Unmeasured cells that seem to be only the host with a little of the guest weren't counted.", "The formation energy depends only on the difference between the two chemical potentials, and other pairs may give the same."], "on HSE06": ["Our DFT code then relaxed the perfect cell and four of the defect's structures in HSE06, on the same lattice. The perfect cell's atoms moved by up to 0.01 Å, which gained 0.00 eV, and the defect's structures were given the same moves beforehand. The valence-band top and the gap of 1.66 eV are HSE06's by our DFT code for the crystal's own cell, whose atoms were relaxed likewise, but on a k-mesh and with its symmetry kept. That widened the gap by 0.01 eV.", "At each structure's end our DFT code searched for a lower electronic state, with the net spin free. The atoms were held in that search, so it can miss a state that is lower only once they have moved. For the states that count it found none more than 0.03 eV lower.", "With r²SCAN, VASP also relaxed the states that are stable or nearly so in a larger supercell, of 128 atoms whose images lie 16.2 Å apart, and corrected them likewise. That changed their energies by +0.26 eV at +1, −0.19 eV at 0 and +0.03 eV at −1. In that cell they and the perfect crystal were last relaxed with four k-points in place of one, which by itself changed their energies by up to 0.01 eV, except that a state with a trapped or a widely spread carrier kept one, and takes that change from a state without it. HSE06 wasn't run in that cell, and its energies at those charges are given the same changes. A still larger cell might move a level by up to as much again, either way. Any other charge takes the change of the nearest one that was repeated without a trapped carrier. Where its own hole is spread and not trapped, that state takes the change of the one without it.", "As the Fermi level rises through the gap, the defect's charge goes from 0 to −1. (0/−1) lies 0.74 eV above the valence-band top and 0.92 eV below the conduction-band bottom. No positive state was found to be stable in the gap (but no starting structure put a second hole into the first one's distortion).", "Counting from the valence-band top, the study from r²SCAN's energies, in HSE06's gap of 1.65 eV on r²SCAN's structure, has (0/−1) at 0.58 eV. That study's energy at a charge of 0 isn't plain r²SCAN's, whose self-interaction tends to spread a carrier. The trapped hole's energy is taken from its orbital, as calculated in the same structure without that carrier.", "At a charge of −1, it has 3 As at 2.59 Å and 1 Sb at 2.72 Å, where Al had 3 As at 2.46 Å and 1 Sb at 2.58 Å. At a charge of 0, with one unpaired electron and 34% of the atoms' spin on one Sb, it has 3 As at 2.58 Å and 1 Sb at 2.82 Å, where Al had 3 As at 2.46 Å and 1 Sb at 2.58 Å.", "The defect's own relaxation in HSE06 gained 0.25 eV at 0 and 0.01 eV at −1. With self-interaction taken out, the study in r²SCAN traps a hole 0.58 eV from the valence-band top, at a charge of 0. Methods can differ by half an eV or more on such a carrier, even on one structure.", "At a charge of 0 the defect can capture an electron from the conduction-band bottom, which frees 0.92 eV. The atoms then move, by 1.5 amu^½ Å in mass-weighted distance, and give 0.19 eV to phonons, so the emission peaks at 0.73 eV. Of that relaxation, 0.02 eV is the correction for the cell's size, mostly for the ions' polarisation beyond it. The motion and its forces are only those within the cell. By the forces that set off that motion, the phonons' mean energy is 35 meV, and so the Huang–Rhys factor is 5.5. That makes the band 0.19 eV wide at half its height in the cold, and 0.25 eV at 300 K. The two states' parabolas cross 0.70 eV up, which is the classical barrier to capture without light. Any error in HSE06's gap passes into these energies. Stiff modes rule the phonons' mean energy, so the Huang–Rhys factor is a lower bound. This hybrid's light, as it's calculated here, wasn't checked against measurement. This capture's relaxation rests on one k-point in the first supercell, and has no usable check on more. ", "These further numbers aren't settled. A state at a charge of +1 isn't counted, since a carrier is held only weakly or loosely, and a distortion that wasn't calculated might trap it. If it is counted, then by HSE06's own states, at +1, 0 and −1, the uncounted state at a charge of +1 misses being stable by 0.40 eV. The energy of so spread a hole depends on the cell. At its one k-point, the perfect crystal's highest filled level lies 0.19 eV below the valence-band top, and the hole gains up to 0.09 eV by exchange with itself.", "The search can miss holes that are trapped on separate anions, and the hybrid was given a further start for them only where its notes say so, on one choice of atoms. So a state with several holes may lie lower than any here, by some tenths of an eV or more, which would move or add levels on the valence band's side."], "on DD-RSH-CAM": ["Our DFT code then relaxed the perfect cell and four of the defect's structures in DD-RSH-CAM, on the same lattice. The perfect cell's atoms moved by up to 0.01 Å, which gained 0.00 eV, and the defect's structures were given the same moves beforehand. The valence-band top and the gap of 1.78 eV are DD-RSH-CAM's by our DFT code for the crystal's own cell, whose atoms were relaxed likewise, but on a k-mesh and with its symmetry kept. That hardly changed the gap. DD-RSH-CAM's share of exact exchange falls from 100% at short range to 12% at long range, which is the inverse of the crystal's electronic permittivity, and is half way between at 0.4 Å.", "At each structure's end our DFT code searched for a lower electronic state, with the net spin free. The atoms were held in that search, so it can miss a state that is lower only once they have moved. For the states that count it found none more than 0.03 eV lower.", "With r²SCAN, VASP also relaxed the states that are stable or nearly so in a larger supercell, of 128 atoms whose images lie 16.2 Å apart, and corrected them likewise. That changed their energies by +0.26 eV at +1, −0.19 eV at 0 and +0.03 eV at −1. In that cell they and the perfect crystal were last relaxed with four k-points in place of one, which by itself changed their energies by up to 0.01 eV, except that a state with a trapped or a widely spread carrier kept one, and takes that change from a state without it. DD-RSH-CAM wasn't run in that cell, and its energies at those charges are given the same changes. A still larger cell might move a level by up to as much again, either way. Any other charge takes the change of the nearest one that was repeated without a trapped carrier. Where its own hole is spread and not trapped, that state takes the change of the one without it.", "As the Fermi level rises through the gap, the defect's charge goes from 0 to −1. (0/−1) lies 0.83 eV above the valence-band top and 0.95 eV below the conduction-band bottom. No positive state was found to be stable in the gap (but no starting structure put a second hole into the first one's distortion).", "Counting from the valence-band top, the study from r²SCAN's energies, in HSE06's gap of 1.7 eV, has (0/−1) at 0.58 eV. That puts (0/−1) 1.07 eV below HSE06's conduction-band bottom. That study's energy at a charge of 0 isn't plain r²SCAN's, whose self-interaction tends to spread a carrier. The trapped hole's energy is taken from its orbital, as calculated in the same structure without that carrier.", "At a charge of −1, it has 3 As at 2.60 Å and 1 Sb at 2.73 Å, where Al had 3 As at 2.46 Å and 1 Sb at 2.58 Å. At a charge of 0, with one unpaired electron and 34% of the atoms' spin on one Sb, it has 3 As at 2.59 Å and 1 Sb at 2.83 Å, where Al had 3 As at 2.46 Å and 1 Sb at 2.58 Å.", "The defect's own relaxation in DD-RSH-CAM gained 0.27 eV at 0 and 0.01 eV at −1. With self-interaction taken out, the study in r²SCAN traps a hole 0.58 eV from the valence-band top, at a charge of 0. Methods can differ by half an eV or more on such a carrier, even on one structure.", "At a charge of 0 the defect can capture an electron from the conduction-band bottom, which frees 0.95 eV. The atoms then move, by 1.5 amu^½ Å in mass-weighted distance, and give 0.19 eV to phonons, so the emission peaks at 0.76 eV. Of that relaxation, 0.02 eV is the correction for the cell's size, mostly for the ions' polarisation beyond it. The motion and its forces are only those within the cell. By the forces that set off that motion, the phonons' mean energy is 35 meV, and so the Huang–Rhys factor is 5.5. That makes the band 0.19 eV wide at half its height in the cold, and 0.25 eV at 300 K. The two states' parabolas cross 0.75 eV up, which is the classical barrier to capture without light. Any error in DD-RSH-CAM's gap passes into these energies. Stiff modes rule the phonons' mean energy, so the Huang–Rhys factor is a lower bound. This hybrid's light, as it's calculated here, wasn't checked against measurement. This capture's relaxation rests on one k-point in the first supercell, and has no usable check on more. ", "These further numbers aren't settled. A state at a charge of +1 isn't counted, since a carrier is held only weakly or loosely, and a distortion that wasn't calculated might trap it. If it is counted, then by DD-RSH-CAM's own states, at +1, 0 and −1, the uncounted state at a charge of +1 misses being stable by 0.30 eV. The energy of so spread a hole depends on the cell. At its one k-point, the perfect crystal's highest filled level lies 0.19 eV below the valence-band top, and the hole gains up to 0.19 eV by exchange with itself.", "The search can miss holes that are trapped on separate anions, and the hybrid was given a further start for them only where its notes say so, on one choice of atoms. So a state with several holes may lie lower than any here, by some tenths of an eV or more, which would move or add levels on the valence band's side."]}, "run_times": ["HSE06 single point, with a search for lower states, in our DFT code, 2 runs (64 atoms): 121 to 238 s each on 8 vCPUs (AMD EPYC, Intel Xeon).", "HSE06 relaxation, with a search for lower states, in our DFT code, 5 runs (64 atoms): 130 to 565 s each on 8 vCPUs (AMD EPYC, Intel Xeon).", "HSE06 band edges of the host in our DFT code (16 atoms): 17 s on 16 vCPUs (AMD EPYC).", "HSE06 relaxation of the host's own cell in our DFT code (16 atoms): 30 s on 8 vCPUs (AMD EPYC).", "HSE06 band edges of the host in our DFT code (16 atoms): 30 s on 8 vCPUs (AMD EPYC).", "DD-RSH-CAM single point, with a search for lower states, in our DFT code, 2 runs (64 atoms): 137 to 166 s each on 8 vCPUs (AMD EPYC, Intel Xeon).", "DD-RSH-CAM relaxation, with a search for lower states, in our DFT code, 5 runs (64 atoms): 114 to 720 s each on 8 vCPUs (AMD EPYC, Intel Xeon).", "DD-RSH-CAM band edges of the host in our DFT code (16 atoms): 21 s on 16 vCPUs (AMD EPYC).", "DD-RSH-CAM relaxation of the host's own cell in our DFT code (16 atoms): 45 s on 8 vCPUs (AMD EPYC).", "HSE06 single point of a reference in our DFT code, 2 runs (1 to 2 atoms): 11 to 17 s each on 8 vCPUs (AMD EPYC).", "r²SCAN single point, with a search for lower states, in our DFT code, 3 runs (64 atoms): 49 to 75 s each on 8 vCPUs (AMD EPYC, Intel Xeon).", "r²SCAN single point of a reference in our DFT code, 2 runs (1 to 2 atoms): 2 to 5 s each on 8 vCPUs (AMD EPYC)."]}